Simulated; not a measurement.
{"material": "amorphous Ti₄₇Zr₂₇Al₂₆", "nominal_atomic_percent": {"Al": 26.0, "Ti": 47.0, "Zr": 27.0}, "how_its_cells_were_made": "The learned potential PET-MAD-S 1.6 cooled 6 melts of about 100 atoms (starting temperature 2000 to 2400 K) at 22 to 210 K/ps, with its pressure corrected to DFT's, to 45% of their starting temperature, and then to 300 K in a few ps. VASP, in r²SCAN at one k-point, without spin, then relaxed each glass's atoms and volume at 0 K. So fast a quench leaves more disorder than a real glass has, and the composition may really crystallise or unmix.", "cells": 6, "density": {"method": "The volume that VASP's r²SCAN gave after the learned potential's quench.", "known_error": "Against 31 measured amorphous metals it was 3% high on average, and its root-mean-square error in a change was 9%.", "g_per_cm3": 4.85}, "resistivity": {"method": "Calculated by the Kubo–Greenwood formula, in r²SCAN without spin, by our plane-wave PAW DFT code, at 500 eV on a shifted 3×3×3 mesh. The formula's delta function is broadened to a half-width of 0.1 eV at 1/e of its height. The cells' conductivities are averaged over the axes and then over the cells. The structure is VASP's relaxed one, with no thermal motion, so the temperature enters only by the Fermi function. Spin–orbit coupling, localisation beyond the cell, and a real sample's impurities, voids and surfaces are left out.", "known_error": "It narrowly missed our bar on 93 measured amorphous metals with under 40% of Mn, Fe and Co. It was about 10% low on average, and the root-mean-square error of the logarithm was 26% (32% among films), against 53% for one constant. By a split made afterwards, the 71 that are based on transition metals give 21% against 28%, with 83% of clearly different pairs in the right order, where our bar is 85%. All ten that measure over 300 µΩ cm came out at 0.4 to 0.7 of that. Only one of the 93 held nitrogen, and none was a boride or phosphide of an early transition metal.", "numerical_tests": "In tests on other cells, a 4×4×4 mesh moved seven resistivities by −2 to +7%. In PBEsol, 200 atoms moved three glasses' by about 1%, and raised a better conductor's by 19%. Our own sum on VASP's matrix elements agreed within 3% in three cells, in r²SCAN and PBEsol.", "cautions": ["Some of these results are doubtful; see the notes after them."], "at_300_k_microohm_cm": 192.0, "its_standard_error_over_the_cells": 4.0, "by_cell_microohm_cm": {"1": 189.0, "2": 198.0, "3": 203.0, "4": 181.0, "5": 203.0, "6": 181.0}, "at_other_broadenings_microohm_cm": {"0.05 eV": 195.0, "0.2 eV": 184.0, "0.4 eV": 172.0}, "notes_on_the_results": {"cautions": ["In cell 2, Bragg reflections are stronger than in most of our glasses, and such partial order can lower the resistivity.", "In cells 2 and 4, the program found no broadening at which the conductivity is level at 300 K.", "Among the checked alloys that were calculated at 100 to 200 µΩ cm, one constant did as well as this method (22%), so a small difference from another such alloy may not be real."]}}, "thermal_conductivity": {"method": "The electrons' part is from the same Kubo–Greenwood sums, in r²SCAN without spin, by our plane-wave PAW DFT code. The vibrations' part is by the harmonic theory of Allen and Feldman, in r²SCAN without spin, by our plane-wave PAW DFT code. That relaxed the atoms of cells 1 and 2 again, and found the force constants by perturbation theory, at 500 eV and Γ with the levels smeared by 0.2 eV. They were interpolated to 4×4×4 wavevectors, and the theory's delta function was given a standard deviation of 0.62 meV. The structure is frozen at every temperature. Anharmonicity and the long free paths of sound waves are left out.", "known_error": "It failed our check on 17 totals from laboratories, with a root-mean-square error of the logarithm of 44%, against 42% for a guess from one resistivity for all. Without one paper's three Fe–Sn films, whose values are indirect, those are 27 and 39%. By a split made afterwards, the seven non-magnetic ones, all bulk glasses of Zr or Pd, give 9 and 15%, but are too few to judge by. The electrons' part has the resistivity's error. In five non-magnetic glasses the vibrations' part was 0.4 to 0.8 of what the measured total leaves after the Wiedemann–Franz law. Only room temperature was compared.", "total_at_300_k_w_per_m_k": 4.49, "electrons_part_at_300_k_w_per_m_k": 3.85, "their_lorenz_number_v2_per_k2": 2.46e-08, "vibrations_part_at_300_k_w_per_m_k": 0.64, "total_by_temperature_w_per_m_k": {"100 K": 1.76, "150 K": 2.49, "200 K": 3.17, "250 K": 3.83, "300 K": 4.49, "400 K": 5.83, "500 K": 7.19, "600 K": 8.59}}, "thermopower": {"method": "The same Kubo–Greenwood sums, in r²SCAN without spin, by our plane-wave PAW DFT code.", "known_error": "It isn't converged in the mesh or the broadening, and halving or doubling that flipped its sign in about a third of 270 alloys. In three papers' nine glasses, eight of them based on Ca or Ga, its sign was right, and its root-mean-square error was 4 µV/K, against 6 for guessing zero. It didn't follow their changes with composition.", "at_300_k_microvolt_per_k": 2.2, "its_standard_error_over_the_cells": 0.5, "at_other_broadenings_microvolt_per_k": {"0.05 eV": 1.5, "0.2 eV": 2.0}}, "density_of_states": {"method": "Our sums over the same levels, in r²SCAN without spin, by our plane-wave PAW DFT code, each broadened by exp(−x²/s²) with s = 0.15 eV, and counting both spins.", "known_error": "It wasn't checked against measurements. A measured Sommerfeld coefficient is larger than the bare one, by the electrons' coupling to vibrations and spins.", "at_the_fermi_level_per_ev_and_atom": 1.0, "bare_sommerfeld_coefficient_mj_per_k2_and_mole_of_atoms": 2.4, "by_depth_below_the_fermi_level_per_ev_and_atom": {"0.5 eV": 1.23, "1 eV": 1.17, "1.5 eV": 0.99, "2 eV": 0.81, "2.5 eV": 0.63, "3 eV": 0.45, "3.5 eV": 0.35, "4 eV": 0.26, "4.5 eV": 0.12, "5 eV": 0.14, "5.5 eV": 0.19, "6 eV": 0.18, "6.5 eV": 0.14, "7 eV": 0.11, "7.5 eV": 0.1, "8 eV": 0.06}}, "thermodynamics": {"method": "Our harmonic sums over the modes of cells 1 and 2, in r²SCAN without spin, by our plane-wave PAW DFT code, at constant volume and with no part for electrons or spins.", "known_error": "They weren't checked against measurements. They leave out anharmonicity, expansion, the glass transition and the configurational entropy.", "heat_capacity_j_per_g_k": {"100 K": 0.258, "150 K": 0.343, "200 K": 0.387, "250 K": 0.411, "300 K": 0.425, "400 K": 0.44, "500 K": 0.447, "600 K": 0.451}, "vibrational_entropy_at_300_k_j_per_k_and_mole_of_atoms": 30.7, "zero_point_energy_mev_per_atom": 35.9}, "notes_on_the_results": {"remarks": ["2 of the 6 melts showed Bragg peaks at first, and ended amorphous only when cooled again, faster."]}, "run_times": ["r²SCAN ground state and Kubo–Greenwood sums in our DFT code, 6 runs (100 atoms): 216 to 281 s each on 16 vCPUs (AMD EPYC).", "r²SCAN relaxation, perturbation theory and Allen–Feldman sums in our DFT code, 2 runs (100 atoms): 657 to 741 s each on 16 vCPUs (AMD EPYC)."]}